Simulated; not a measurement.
{"formula": "KErP2S7", "space_group": "P2_1/c", "property": "refractive index and optical absorption", "method": {"name": "r²SCAN by independent particles, moved to HSE06's gap, without excitons, local fields, phonons or spin–orbit coupling", "program": "our DFT code", "known_error": "We have no test with 4f electrons held in the core, and in our tests on 54 other crystals with direct gaps over 1.2 eV, it missed the refractive index measured below the gap by 3% on average."}, "notes": ["Local fields, which are strong in a molecule or a molecular ion, would lower the index most along its bonds, and can halve the birefringence. The 4f electrons of Er are held in the core, so every transition from or to them is missing, and the real crystal can absorb light below these onsets.", "The onsets share the error of HSE06's gap. In our tests on six semiconductors with 4f electrons in the core, HSE06's gap was narrower than the measured one, mostly an edge of absorption, by 0.35 eV on average and by up to 0.6.", "Coordinates of k are in the reciprocal axes of the conventional cell.", "The remaining notes are on the crystal's structure and ground state.", "Er is calculated as trivalent, with its 4f electrons held in the core, so their moment and levels are left out. Its PAW file is pslibrary's, regenerated with an added f projector that was set by agreement with VASP.", "The gap in r²SCAN is usually too narrow, but the 4f levels that are left out, above all Pr's and Tb's, can really lie inside a wide gap, and make the real one narrower still."], "structure": {"cell": {"a": 9.577, "b": 12.34, "c": 8.977, "beta": 90.15}, "sites": [["K", "4e", 0.1093, 0.1901, 0.1294], ["Er", "4e", 0.3584, 0.6429, 0.6076], ["P", "4e", 0.2255, 0.6063, 0.976], ["P", "4e", 0.323, 0.0341, 0.8015], ["S", "4e", 0.1306, 0.7118, 0.1139], ["S", "4e", 0.1319, 0.5575, 0.7876], ["S", "4e", 0.1739, 0.5319, 0.4307], ["S", "4e", 0.2572, 0.0487, 0.5762], ["S", "4e", 0.3544, 0.1921, 0.8542], ["S", "4e", 0.4077, 0.6796, 0.9188], ["S", "4e", 0.5, 0.5545, 0.3211]], "relaxed_in": "r²SCAN", "starting_structure": "a calculated one from the Materials Project"}, "values": {"refractive_index_at_long_wavelengths": 2.22, "electronic_permittivity": 4.94, "refractive_index_at_589_nm": 2.32, "refractive_index_at_589_nm_by_polarisation": {"at 7° from a": 2.23, "along b": 2.32, "nearly perpendicular to the ab plane": 2.39}, "birefringence_at_long_wavelengths": 0.123, "birefringence_at_589_nm": 0.155, "abbe_number": 18, "onset_of_direct_absorption_at_1_per_μm_eV": 3.84, "onset_above_band_gap_eV": 0.1, "onset_of_direct_absorption_at_10_per_μm_eV": 4.17, "direct_absorption_at_589_nm_per_μm": 0, "efficiency_of_an_ideal_solar_cell_0.5_μm_thick_by_direct_absorption_percent": 0.2}, "ground_state": {"method": "r²SCAN", "program": "our DFT code", "energy_above_hull_meV_per_atom": 0, "magnetic_order_without_4f_moments": "none"}, "notes_on_the_results": {"notes": ["Every transition is moved up by 0.70 eV, which makes the least direct gap 3.77 eV, as in HSE06. The band gap in HSE06 is 3.74 eV, and without phonons nothing is absorbed between the two.", "The transition across r²SCAN's least direct gap, at a point near k = (0.06, 0.24, 0.14), is weak: its Kane energy 2|p|²/m is 0.03 eV, as a mean over polarisations. The first transition at that point whose mean Kane energy is 1 eV or more lies 0.74 eV higher.", "The polarisations' onsets lie close together: their spread, from where one reaches 1 per μm to where all do, is 0.04 eV.", "Up to 11 eV, the mean ε₂, smoothed by 0.1 eV, has peaks of 6.4 at 5.8 eV and 6.3 at 8.1 eV."]}, "run_times": {"this_property": ["Our DFT code, HSE06 single point with band energies (44 atoms, 6 k-points, bands at 9 k-points): 9.7 min on 32 vCPUs (AMD EPYC).", "Our DFT code, r²SCAN single point with independent-particle optics (44 atoms, 24 k-points, 358 bands, k·p interpolation between the k-points): 61 s on 16 vCPUs (AMD EPYC).", "Our DFT code, r²SCAN single point with independent-particle optics (44 atoms, 24 k-points, 1 k-point for the optics, 106 empty bands): 55 s on 16 vCPUs (Intel Xeon).", "Together these used 5.7 vCPU-hours."]}}